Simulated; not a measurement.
{"formula": "Cs4Rb3NaH8", "space_group": "R-3m", "property": "effective masses", "method": {"name": "r²SCAN+rVV10 without spin–orbit coupling or phonons, as the bare bands' conductivity masses, averaged over each edge's carriers at 300 K", "program": "The DFT code and BoltzTraP2 26.3.1", "known_error": "In our tests against HSE06 with spin–orbit coupling, r²SCAN's mean masses were 8% off for the electrons of 12 semiconductors and 13% off for the holes of nine, which were mostly too light."}, "notes": ["A carrier's mass is the harmonic mean over directions.", "The distance to the next band is the least at one k-point, among the states within 0.1 eV of the edge.", "The calculated cell is nearly 4 copies of a smaller one. That folds the bands, so the next band can be the same one, brought from another wavevector.", "The remaining notes are on the crystal's structure and ground state.", "The gap in r²SCAN+rVV10 is typically 20 to 30% too narrow, by our tests."], "structure": {"cell": {"a": 8.422, "c": 21.054}, "sites": [["Cs", "3a", 0, 0, 0], ["Cs", "9e", 0.5, 0, 0], ["Rb", "9d", 0.5, 0, 0.5], ["Na", "3b", 0, 0, 0.5], ["H", "6c", 0, 0, 0.2443], ["H", "18h", 0.158, 0.842, 0.574]], "relaxed_in": "r²SCAN+rVV10", "starting_structure": "a calculated one from the Alexandria database"}, "values": {"electron_mass_mₑ": 0.49, "electron_masses_by_direction_mₑ": {"in the ab plane": 0.46, "along c": 0.57}, "electron_density_of_states_mass_mₑ": 0.48, "effective_density_of_conduction_states_at_300_K_per_cm3": 8.4e+18, "distance_to_the_next_conduction_band_eV": 0.32, "hole_mass_mₑ": 0.87, "hole_masses_by_direction_mₑ": {"in the ab plane": 0.89, "along c": 0.83}, "hole_density_of_states_mass_mₑ": 0.82, "effective_density_of_valence_states_at_300_K_per_cm3": 1.9e+19, "distance_to_the_next_valence_band_eV": 0.13}, "ground_state": {"method": "r²SCAN+rVV10", "program": "dft", "energy_above_hull_meV_per_atom": 42, "magnetic_order": "none"}, "run_times": {"this_property": ["r²SCAN+rVV10 single point with band energies, 5 runs (16 atoms, 3×3×3 k-mesh): from 7 s (bands at 19 k-points) to 27 s (bands at 320 k-points) on 16 vCPUs (Intel Xeon), summing to 78 s.", "r²SCAN+rVV10 single point with band energies (16 atoms, 3×3×3 k-mesh, bands at 3 k-points): 14 s on 4 vCPUs (Intel Xeon).", "BoltzTraP2, band interpolation and Boltzmann transport (16 atoms, 7 bands, 142 irreducible k-points): 4 s on 4 vCPUs (AMD EPYC).", "Together these used 22 vCPU-minutes."]}}